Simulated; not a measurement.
{"formula": "Li3Nd2SmTe6", "space_group": "C2/m", "property": "electric field gradients and quadrupole couplings", "method": {"name": "r²SCAN+rVV10", "program": "our DFT code", "known_error": "In our tests on 74 crystals, 83 quadrupole couplings of various elements lay typically 10% from the measured ones, and within 25% four times in five, though small ones can be far off."}, "notes": ["The gradients are for atoms at rest. Vzz is the tensor's principal value of largest size. A coupling is the size of eQVzz/h, for the isotope's tabulated quadrupole moment Q (Stone, IAEA, INDC(NDS)-0833, 2021). A site's number counts its element's sites in the structure's order.", "Spin–orbit coupling is left out, which can move the gradients at and beside Te. In our tests it moved some heavy elements' by next to nothing, and Bi's in Bi₂Se₃ by over half.", "Any hyperfine field from the 4f moments of Nd and Sm is left out.", "The remaining notes are on the crystal's structure and ground state.", "Nd and Sm are calculated as trivalent, with their 4f electrons held in the core, so those moments and levels are left out. Their PAW files are pslibrary's, regenerated with an added f projector that was set by agreement with VASP.", "Sm's empty 4f level may really lie below the conduction band, and narrow the gap.", "Without spin–orbit coupling, a narrow gap in r²SCAN+rVV10 of a compound of Sb, Te, Hg or Tl can be too wide as well as too narrow.", "With spin–orbit coupling a gap in r²SCAN+rVV10 is usually too narrow, so it needn't be nearer the real one than the gap without.", "The ground state's values with spin–orbit coupling are our DFT code's without it, plus the changes that VASP finds in r²SCAN, since our DFT code can't add it with our PAW files that hold 4f electrons in the core."], "caution": "The crystal's structure or ground state is in some doubt; see the notes after the results.", "values": {"sites": {"Li1": {"Vzz_1e21_V_per_m2": 0.012, "asymmetry": 0.37, "Vzz_axis": "along c", "isotope": "7Li", "quadrupole_coupling_size_MHz": 0.011, "highest_NQR_line_MHz": 0.006}, "Li2": {"Vzz_1e21_V_per_m2": 0.01, "asymmetry": 0.52, "Vzz_axis": "at 68° to its shortest bond (to Te)", "isotope": "7Li", "quadrupole_coupling_size_MHz": 0.01, "highest_NQR_line_MHz": 0.0052}, "Nd": {"Vzz_1e21_V_per_m2": null}, "Sm": {"Vzz_1e21_V_per_m2": null}, "Te1": {"Vzz_1e21_V_per_m2": 0.48, "asymmetry": 0.79}, "Te2": {"Vzz_1e21_V_per_m2": 0.49, "asymmetry": 0.57}}}, "structure": {"cell": {"a": 7.661, "b": 13.268, "c": 7.5, "beta": 109.85}, "sites": [["Li", "2a", 0, 0, 0], ["Li", "4g", 0, 0.3334, 0], ["Nd", "4h", 0, 0.1667, 0.5], ["Sm", "2d", 0, 0.5, 0.5], ["Te", "4i", 0.2565, 0, 0.7607], ["Te", "8j", 0.2479, 0.1651, 0.2387]], "relaxed_in": "r²SCAN+rVV10", "starting_structure": "a calculated one from the Alexandria database"}, "ground_state": {"method": "r²SCAN+rVV10", "program": "our DFT code", "energy_above_hull_meV_per_atom": 3, "magnetic_order_without_4f_moments": "none"}, "notes_on_the_results": {"notes": ["In 10²¹ V/m², Vzz comes out as −0.31 (asymmetry 0.17) at Nd and −0.86 (asymmetry 0.22) at Sm. That isn't given as a value, since the 4f electrons are frozen as a round shell, which leaves out their own gradient.", "The remaining notes are on the crystal's structure and ground state.", "The ground state's band edges weren't searched for again with spin–orbit coupling, so its gap with that may be too wide."]}, "run_times": {"this_property": ["Our DFT code, r²SCAN+rVV10 single point with electric field gradients (12 atoms, 5×5×5 k-mesh): 12 s on 16 vCPUs (Intel Xeon)."]}}